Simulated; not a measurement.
{"formula": "Pt3Si", "space_group": "C2/m", "property": "Seebeck coefficient against doping and temperature", "of": {"carriers": "electrons"}, "method": {"name": "Boltzmann equation at a constant relaxation time, on r²SCAN's bands with spin–orbit coupling", "program": "The DFT code and BoltzTraP2 26.3.1", "known_error": "In our tests on six undoped semimetals at 300 K, it had the wrong sign in four, and missed the measured coefficients by 9 to 177 μV/K. In later tests with the DFT code on ScAs and WSi₂, whose bands overlap by over 1 eV, it had the right signs, and missed their small coefficients by up to 7 μV/K. Our only test on a doped crystal whose bands overlap by over 0.1 eV in r²SCAN was Cu₃SbSe₄, which is really a semiconductor, and there it missed measured coefficients by up to 340 μV/K."}, "notes": ["BoltzTraP2 interpolated the bands from 629 k-points that symmetry leaves distinct, and misses further points near the edges by about 9 meV.", "Each mass is that of one parabolic band with as many electrons and the same conductivity or Seebeck coefficient. Those are of the electrons alone, and count the undoped crystal's own among them.", "The values without an axis are for grains of all orientations side by side. In so low a symmetry the axes are the conductivity's principal ones, which are found anew at each doping and temperature.", "While one sign of carrier conducts, the coefficient depends on how the relaxation time changes with energy, and not on its length. The second set of values has scattering in proportion to the density of states, which in doped crystals missed measurements by more, nearly always falling short, and sometimes had the wrong sign. Among undoped semimetals it had the measured sign in CoSi, NbP, NbAs, TaAs and ScAs, but on r²SCAN's bands not in Fe₂VAl.", "Doping only moves the Fermi level in the static crystal's bands, which is crude at 10²¹ per cm³. Phonon drag and polarons are left out, and whether the crystal can be so doped or so heated isn't calculated."], "caution": "Some of these results are doubtful; see the notes after them.", "structure": {"cell": {"a": 7.685, "b": 7.859, "c": 5.39, "beta": 132.98}, "sites": [["Pt", "4g", 0, 0.1827, 0], ["Pt", "4h", 0, 0.2741, 0.5], ["Pt", "4i", 0.2848, 0, 0.6418], ["Si", "4i", 0.2879, 0, 0.0794]], "relaxed_in": "r²SCAN", "starting_structure": "a calculated one from the Materials Project"}, "values": {"net_doping_per_cm3": [1e+18, 1e+19, 1e+20, 1e+21], "seebeck_coefficient_microvolt_per_K": {"300 K": [7, 7, 4, -19], "600 K": [13, 12, 8, -30], "900 K": [9, 9, 5, -31]}, "seebeck_coefficient_with_scattering_by_density_of_states_microvolt_per_K": {"300 K": [-9, -9, -8, 3], "600 K": [-10, -10, -9, -1], "900 K": [-11, -11, -10, -5]}, "seebeck_coefficient_by_axis_microvolt_per_K": {"best conducting": {"300 K": [0, 0, -2, -18], "600 K": [0, 0, -4, -34], "900 K": [-7, -7, -11, -40]}, "second": {"300 K": [10, 10, 6, -21], "600 K": [18, 18, 13, -31], "900 K": [17, 16, 12, -28]}, "third": {"300 K": [17, 16, 12, -16], "600 K": [29, 28, 24, -22], "900 K": [27, 27, 23, -19]}}, "conductivity_over_relaxation_time_1e18_per_ohm_m_s": {"300 K": [67, 67, 67, 76], "600 K": [76, 75, 75, 81], "900 K": [87, 87, 87, 91]}, "conductivity_over_relaxation_time_by_axis_1e18_per_ohm_m_s": {"best conducting": {"300 K": [90, 90, 91, 100], "600 K": [99, 99, 99, 110], "900 K": [110, 110, 110, 120]}, "second": {"300 K": [62, 62, 61, 71], "600 K": [71, 71, 70, 76], "900 K": [84, 84, 83, 86]}, "third": {"300 K": [49, 49, 48, 51], "600 K": [57, 57, 56, 57], "900 K": [67, 67, 66, 66]}}, "undoped_seebeck_coefficient_microvolt_per_K": {"300 K": 7, "600 K": 13, "900 K": 9}, "undoped_seebeck_coefficient_with_scattering_by_density_of_states_microvolt_per_K": {"300 K": -9, "600 K": -10, "900 K": -11}, "undoped_seebeck_coefficient_by_axis_microvolt_per_K": {"best conducting": {"300 K": 0, "600 K": 0, "900 K": -7}, "second": {"300 K": 10, "600 K": 18, "900 K": 17}, "third": {"300 K": 17, "600 K": 29, "900 K": 27}}, "undoped_conductivity_over_relaxation_time_1e18_per_ohm_m_s": {"300 K": 67, "600 K": 76, "900 K": 87}, "undoped_conductivity_over_relaxation_time_by_axis_1e18_per_ohm_m_s": {"best conducting": {"300 K": 90, "600 K": 99, "900 K": 110}, "second": {"300 K": 62, "600 K": 71, "900 K": 84}, "third": {"300 K": 49, "600 K": 57, "900 K": 67}}, "undoped_carriers_of_each_sign_per_cm3": {"300 K": 5.2e+20, "600 K": 6.3e+20, "900 K": 8.3e+20}, "fermi_level_above_the_conduction_band_bottom_eV": {"300 K": [0.29, 0.29, 0.3, 0.41], "600 K": [0.3, 0.3, 0.31, 0.4], "900 K": [0.31, 0.31, 0.31, 0.39]}, "conductivity_mass_in_electron_masses": {"300 K": [0.45, 0.45, 0.45, 0.51], "600 K": [0.48, 0.48, 0.48, 0.54], "900 K": [0.53, 0.53, 0.53, 0.58]}, "seebeck_mass_in_electron_masses": {"300 K": [1.1, 1.1, 1.1, 1.4], "600 K": [1.2, 1.2, 1.2, 1.5], "900 K": [1.4, 1.4, 1.4, 1.6]}, "highest_power_factor_over_relaxation_time_1e10_W_per_m_K2_s": {"300 K": 2.6, "600 K": 7.4, "900 K": 9.1}, "doping_at_that_power_factor_per_cm3": {"300 K": 1e+21, "600 K": 1e+21, "900 K": 1e+21}, "seebeck_coefficient_at_that_power_factor_microvolt_per_K": {"300 K": -19, "600 K": -30, "900 K": -31}, "overlap_of_these_bands_eV": 0.51}, "ground_state": {"method": "r²SCAN", "program": "dft", "energy_above_hull_meV_per_atom": 72, "magnetic_order": "none"}, "notes_on_the_results": {"notes": ["The undoped crystal's own electrons and holes change the coefficient by 10 μV/K or more up to 10²¹ per cm³ at 300 K, up to 10²¹ at 600 K and up to 10²¹ at 900 K, and the second set's often at heavier doping and lower temperature too. Those values, of which some even have their sign reversed, hang on the overlap, and on giving electrons and holes the same relaxation time.", "The bands have an overlap of 0.51 eV, against an overlap of 0.63 eV without spin–orbit coupling. A narrow gap or an overlap can change much with the method, and these results with it.", "Within 0.3 eV of their bottom, the conduction bands have minima at a point near k = (0.39, 0.01, −0.24) (2 valleys). Here k is in the reciprocal axes of the conventional cell. Valleys with a barrier of under 15 meV between them count as one.", "If the real crystal has a gap, even HSE06 may leave it too narrow or closed, since the structure was relaxed without one, which can move the bonds that set it.", "The undoped values hang on the overlap, and the coefficient above all on the assumption that electrons and holes have the same relaxation time. At 300, 600 and 900 K the two sets disagree even in its sign, so the bands alone don't settle it.", "The highest power factor is sought among the dopings of 10¹⁷ to 10²¹ per cm³ that give the coefficient the carriers' own sign, and leave the Fermi level within 0.5 eV of the overlap. At 300, 600 and 900 K it is still rising at one of those limits. At 300, 600 and 900 K its coefficient is under 100 μV/K in size, so the carriers' own conduction of heat would leave a poor thermoelectric."]}, "run_times": {"this_property": ["r²SCAN+SOC single point with band energies, 3 runs (8 atoms, 432 k-points): from 30 s (bands at 266 k-points) to 42 s (bands at 303 k-points) on 16 vCPUs (AMD EPYC), summing to 1.8 min.", "BoltzTraP2, band interpolation and Boltzmann transport (8 atoms, 8 bands, 629 irreducible k-points): 11 s on 4 vCPUs (AMD EPYC).", "BoltzTraP2, band interpolation and search for valleys (8 atoms, 8 bands, 629 irreducible k-points): 7 s on 4 vCPUs (AMD EPYC).", "Together these used 30 vCPU-minutes."]}}